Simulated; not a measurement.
{"formula": "TiSe5", "space_group": "Cmcm", "property": "lattice thermal conductivity", "of": {"temperature_K": 300}, "method": {"name": "the phonons' Boltzmann equation with three-phonon, four-phonon and isotope scattering but none by electrons, and wave-like tunnelling between branches, on forces from r²SCAN+rVV10", "program": "The DFT code, phono3py 4.13 and FourPhonon 1.3, with our own scripts for the force constants", "known_error": "In our test of r²SCAN+rVV10 near 300 K on 14 crystals of layers or chains, and none of molecules, it was typically a factor of 1.4 from the measured value, and mostly too high. None of those was a metal or a magnet, or held hydrogen."}, "notes": ["The conductivity is a mean over directions, for the perfect lattice as it is at 0 K, whether or not that survives to this temperature.", "The force constants were fitted to the forces in 118 randomly displaced supercells, without the long-range forces of Born charges, which need a gap.", "Across weak bonds the value is the least sure: in three layered crystals, other random supercells moved it by 11 to 24%, and the ratio of the best direction to the worst by up to 37%.", "The strongest bonds set the cubic forces' share, which says little of a loosely held atom.", "The carriers' medians are weighted by the heat that each mode carries, and that of the free path needn't be the product of the other two. These medians follow whichever modes still carry the heat, so more scattering can raise them.", "The carriers' speed along a direction is only its part that way, and the figures that name no direction are of the mean.", "Branches are counted from the lowest at each wavevector.", "The phonons' mesh has 750 wavevectors, and a listed mode's share of the heat is that of all its equivalent wavevectors together. The modes nearest Γ also stand for the longer waves that the mesh misses, so their shares, and those of the lowest frequencies, depend on the mesh.", "Tunnelling between branches is in the conductivity, and is left out of the shares of the heat and of the medians.", "The grains' walls are taken to scatter every phonon. The values by axis within one grain have the bulk crystal's tunnelling.", "An element's sites are numbered in the order in which the structure lists them.", "The heat capacity and the diffusivity too are the vibrations' alone.", "The supercells' electrons are smeared by 0.2 eV, which weakens any anomaly that comes from the Fermi surface.", "Wavevectors q are in the reciprocal axes of the conventional cell. After ≡ comes the shortest equivalent one."], "caution": "Some of these results are doubtful; see the notes after them.", "values": {"conductivity_W_per_m_K": 3.8, "conductivity_by_axis_W_per_m_K": {"a": 7.5, "b": 0.89, "c": 3.0}, "isotopically_pure_conductivity_W_per_m_K": 3.8, "conductivity_in_100_nm_grains_W_per_m_K": 2.9, "conductivity_by_axis_within_one_100_nm_grain_W_per_m_K": {"a": 6.0, "b": 0.51, "c": 2.3}, "frequency_below_which_heat_is_carried_in_100_nm_grains_cm-1": {"50%": 60, "90%": 124}, "percent_of_heat_by_the_lowest_three_branches_in_100_nm_grains": 38, "lattice_thermal_diffusivity_mm2_per_s": 2.4, "isochoric_heat_capacity_MJ_per_m3_K": 1.6, "heat_carriers": {"median_free_path_nm": 20, "median_speed_km_per_s": 2.0, "median_lifetime_ps": 10, "percent_of_heat_capacity_that_carries_half_the_heat": 3.5}, "heat_carriers_along_the_best_direction": {"median_speed_km_per_s": 1.7, "median_lifetime_ps": 8.2, "percent_of_heat_capacity_that_carries_half_the_heat": 3.2}, "heat_carriers_along_the_worst_direction": {"median_speed_km_per_s": 1.8, "median_lifetime_ps": 38, "percent_of_heat_capacity_that_carries_half_the_heat": 0.1}, "frequency_below_which_heat_is_carried_cm-1": {"50%": 50, "90%": 118}, "percent_of_heat_by_frequency_cm-1": {"0 to 20": 13, "20 to 40": 29, "40 to 60": 17, "60 to 80": 13, "80 to 100": 11, "100 to 120": 9, "120 to 140": 4, "140 to 160": 2, "over 160": 4}, "percent_of_heat_by_branch": {"1": 18, "2": 14, "3": 11, "4": 14, "5": 7, "6": 4, "7 to 36": 31}, "modes_that_carry_the_most_heat": [{"branch": 4, "at": "q = (1/15, 1/5, 0)", "equivalent_wavevectors": 4, "frequency_cm-1": 31, "speed_km_per_s": 4.6, "lifetime_ps": 28, "percent_of_heat": 2.2}, {"branch": 4, "at": "q = (1/15, 1/5, 1/5)", "equivalent_wavevectors": 8, "frequency_cm-1": 39, "speed_km_per_s": 4.0, "lifetime_ps": 18, "percent_of_heat": 1.7}, {"branch": 4, "at": "q = (1/15, 2/5, 0)", "equivalent_wavevectors": 4, "frequency_cm-1": 33, "speed_km_per_s": 4.1, "lifetime_ps": 28, "percent_of_heat": 1.3}, {"branch": 3, "at": "q = (1/15, 0, 0)", "equivalent_wavevectors": 2, "frequency_cm-1": 31, "speed_km_per_s": 4.8, "lifetime_ps": 23, "percent_of_heat": 1.2}, {"branch": 2, "at": "q = (0, 1/5, 1/5)", "equivalent_wavevectors": 4, "frequency_cm-1": 16, "speed_km_per_s": 2.5, "lifetime_ps": 55, "percent_of_heat": 1.1}, {"branch": 4, "at": "q = (1/15, 2/5, 1/5)", "equivalent_wavevectors": 8, "frequency_cm-1": 40, "speed_km_per_s": 3.8, "lifetime_ps": 15, "percent_of_heat": 1.1}, {"branch": 4, "at": "q = (1/15, 0, 1/5)", "equivalent_wavevectors": 4, "frequency_cm-1": 38, "speed_km_per_s": 4.0, "lifetime_ps": 18, "percent_of_heat": 1.1}, {"branch": 3, "at": "q = (0, 1/5, 0)", "equivalent_wavevectors": 2, "frequency_cm-1": 13, "speed_km_per_s": 2.6, "lifetime_ps": 89, "percent_of_heat": 1.0}], "heat_capacity_weighted_anharmonic_linewidth_percent_of_frequency": 2.1, "cubic_forces_at_classical_thermal_displacements_percent_of_harmonic": 18, "four_phonon_percent_of_heat_carrying_phonons_scattering": 9, "tunnelling_percent_of_conductivity": 4}, "structure": {"cell": {"a": 3.565, "b": 13.451, "c": 12.183}, "sites": [["Ti", "4c", 0, 0.1819, 0.25], ["Se", "4c", 0, 0.8249, 0.25], ["Se", "8f", 0, 0.284, 0.0634], ["Se", "8f", 0, 0.4314, 0.6543]], "relaxed_in": "r²SCAN+rVV10", "starting_structure": "a calculated one, made by putting other elements into a structure from the Materials Project or the Crystallography Open Database and relaxing it with the learned potential PET-OMat"}, "ground_state": {"method": "r²SCAN+rVV10", "program": "dft", "energy_above_hull_meV_per_atom": 4, "magnetic_order": "none"}, "notes_on_the_results": {"notes": ["In r²SCAN+rVV10 the crystal has no gap, or one of under 0.1 eV. Heat that electrons carry, which is most of a good metal's, is left out, and so is their scattering of phonons. In our test, InAs, InSb and black phosphorus, whose calculated gaps are under 0.1 eV, came within 13% of their measured conductivities. Cu, TiC and θ-TaN came within 15% of the lattice's part in published calculations that have that scattering, but W was 4 times as high. Al was about 2 to 3.5 times as high as published even without it. TiN, HfN, TaC and NbC, which were checked for their high values, were 4 to 9 times as high as published lattice parts.", "The conductivity would be 11% higher without four-phonon scattering, and 5% lower in the relaxation-time approximation.", "Our own correction for the longest sound waves, which phono3py's mesh samples poorly, gives 6% of the conductivity.", "Tunnelling isn't calculated again for the mean values without four-phonon scattering, with one isotope of each element and in grains, but is held at 0.14 W/(m K).", "By the fitted force constants, the lowest optical mode at Γ is 29 cm⁻¹, with 100% of its kinetic energy on Se (44% on Se2 and 36% on Se3); and the lowest mode of the waves that double the cell, at the zone-boundary point q = (1, 0, 0) ≡ (0, 1, 0), is 6 cm⁻¹, moving the atoms mostly along c, with 89% of its kinetic energy on Se (44% on Se3 and 34% on Se2) and 11% on Ti. Under 40 cm⁻¹ the fit can be off by tens of cm⁻¹, and can hide a weak instability.", "In its harmonic spectrum, by frozen waves, a mode at Γ or on the zone's boundary is too soft, beside the calculation's noise, to be sure of its frequency or that it's real.", "The remaining notes are on the crystal's structure and ground state.", "The ground state's bands, in r²SCAN+rVV10, touch or overlap only slightly, and that functional can close a real gap."]}, "run_times": {"this_property": ["Drawing of randomly displaced supercells: 2 s on 4 vCPUs (AMD EPYC).", "r²SCAN+rVV10 single point, 122 runs: from 19 s (36 atoms, 18 k-points) to 1.7 min (60 atoms, 18 k-points) on 16 vCPUs, summing to 92 min.", "phono3py and FourPhonon, phonon Boltzmann transport with three-phonon scattering and randomly sampled four-phonon processes, after a fit of force constants to given forces (12 atoms, 750 three-phonon q-points): 3.6 min on 16 vCPUs (Intel Xeon).", "Together these used 26 vCPU-hours."]}}